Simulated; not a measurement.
{"formula": "CoP2", "space_group": "P2_1/c", "property": "point defect", "of": {"defect": "N on P's site", "site": ["P", "4e", 0.1607, 0.1279, 0.8187]}, "method": {"name": "r²SCAN supercell at one k-point, searched from several starting structures in PBEsol, corrected for its size, and set against HSE06's band edges", "program": "VASP 6.6.1, with our DFT code for the band edges and the permittivity, and pydefect 0.10.1 for the correction"}, "notes": ["Aligned by the mean electrostatic potential, HSE06's valence-band top lies 0.35 eV below r²SCAN's, and its conduction-band bottom 0.12 eV below r²SCAN's, whose gap is 0.54 eV with the supercell's settings. Unless it is said below, a deep level stays put while those edges move, so its depth changes by that edge's shift.", "This method has missed carriers that trap themselves on low-spin Co in its oxides, so it may miss one on Co here, and a level near a band edge may in truth be deeper.", "N₂ is taken as no richer than at 1000 K and 1 bar, and all else is at 0 K.", "An electron that might trap itself beside it wasn't sought. Only the nearest neighbours are listed, so longer bonds may be left out. HSE06 may make the gap of a non-magnetic compound of Co far too wide, as it does pyrite's by over 1 eV, so levels may lie nearer one edge or both than is given. The edges' error also passes into the formation energies of charged states, and of those with a shallow or localised carrier."], "caution": "Some of these results are doubtful; see the notes after them.", "values": {"host_band_gap_eV": 0.77, "stable_charges": [0], "further_charges_may_be_stable": true, "transition_levels": [], "formation_energy_with_fermi_level_at_valence_band_top_eV": {"0": 2.47}, "formation_energy_with_fermi_level_in_mid_gap_eV": 2.47, "growth_for_these_energies": {"favours_the_defect": "most", "chemical_potentials_from_elements_at_0_K_eV": {"N": -1.03, "P": -0.55}, "in_equilibrium_with": ["N₂ gas at 1000 K and 1 bar", "solid CoP from the Materials Project"]}}, "structure": {"cell": {"a": 5.519, "b": 5.523, "c": 5.586, "beta": 114.34}, "sites": [["Co", "4e", 0.2279, 0.0019, 0.2123], ["P", "4e", 0.1607, 0.1279, 0.8187], ["P", "4e", 0.3424, 0.6262, 0.1327]], "relaxed_in": "r²SCAN", "starting_structure": "a measured one from the Crystallography Open Database"}, "ground_state": {"method": "r²SCAN", "program": "our DFT code", "energy_above_hull_meV_per_atom": 0, "magnetic_order": "none"}, "notes_on_the_results": {"notes": ["Charges from +2 to −2 were calculated, in a supercell of 72 atoms whose images lie 10.2 Å apart. There, at one mean-value k-point, away from Γ, VASP relaxed 16 defect structures with PBEsol, and then, with r²SCAN, the best at each charge that the defect held. A relaxation stops, often at its first step in the second functional, once it is predicted to gain under 4 meV more in the first or 8 meV in the second, and that gain is counted. One that runs out of steps may have up to 50 meV left. The size correction (after Kumagai and Oba) uses a static permittivity of 27 to 34 by axis. Of two sites it is on the one that is lowest at a charge of 0, by 0.33 eV in PBEsol. Its other charges were started only there, and on another site its levels may differ.", "It isn't clear whether one of its orbitals shifts with a band edge from r²SCAN to HSE06, which leaves its donor level (between 0.46 and 0.77 eV below the conduction-band bottom) unsettled.", "At a charge of 0, it has 1 P at 1.79 Å and 3 Co at 2.03 to 2.22 Å, where P had 3 Co at 2.20 Å and 1 P at 2.22 Å. At a charge of +1, with one unpaired electron and 70% of the atoms' spin on two Co, it has 1 P at 1.77 Å and 3 Co at 2.02 to 2.24 Å, where P had 3 Co at 2.20 Å and 1 P at 2.22 Å.", "At a charge of +1 the defect can capture an electron from the conduction-band bottom, which frees 0.46 eV. Its luminescence isn't settled, since its level (+1/0) turns on whether one of its orbitals moves with a band edge, which is in doubt, so these numbers are only for information. The atoms then move, by 1.2 amu^½ Å in mass-weighted distance, and give 0.16 eV to phonons, so the emission peaks at 0.31 eV. Of that relaxation, 0.02 eV is the correction for the cell's size, mostly for the ions' polarisation beyond it. The motion and its forces are only those within the cell. By the forces that set off that motion, the phonons' mean energy is 34 meV, and so the Huang–Rhys factor is 4.6. That makes the band 0.17 eV wide at half its height in the cold, and 0.23 eV at 300 K. The two states' parabolas cross 0.15 eV up, which is the classical barrier to capture without light. Any error in HSE06's gap passes into these energies.", "The energy at a charge of +1 turns on whether one of its orbitals shifts with a band edge from r²SCAN to HSE06, so neither that nor its levels are settled. Whether a charge more positive than 0 is stable isn't known, since that turns on an energy that this method can't give.", "These numbers aren't settled, and are only for information. With the Fermi level at the valence-band top, the formation energy came out at 2.76 eV at a charge of +2 and 2.16 eV at +1. Counted from the valence-band top, the runs put the level (+1/0) at 0.31 eV.", "The remaining notes are on the crystal's structure and ground state.", "Learned potentials relaxed some other structures of this formula and put them higher, and DFT didn't calculate them, so one may still be lower.", "At its size, the gap in r²SCAN is typically 20 to 40% too narrow, by our tests, and can be under half the real one."], "on_the_method": {"known_error": "This sort of defect wasn't checked systematically, but donors' levels deeper than 0.1 eV were 0.4 eV from measured ones on average, and anion vacancies' 0.6 eV; formation energies were 0.5 eV off for Schottky and Frenkel pairs, nearly all in halides, and a like calculation of neutral oxygen vacancies was 0.8 eV off."}}, "run_times": {"this_property": ["Our DFT code, r²SCAN single point (12 atoms, 60 k-points): 7 s on 4 vCPUs (AMD EPYC).", "Our DFT code, HSE06 single point with band energies (12 atoms, 90 k-points, bands at 9 k-points): 2.9 min on 16 vCPUs (AMD EPYC).", "Our DFT code, r²SCAN single point with band energies (12 atoms, 144 k-points, bands at 4 k-points): 14 s on 4 vCPUs (AMD EPYC).", "Our DFT code, r²SCAN DFPT Γ-point phonons, permittivity and Born charges with their ground state (12 atoms, 252 k-points, further k-points of its own for the field's response): 74 s on 16 vCPUs (AMD EPYC).", "pydefect, finite-size charge corrections, 15 runs: 2 to 3 s each on 4 vCPUs, summing to 32 s.", "Its runs, timed or not, include those on the perfect crystal, and any on an element, but not those behind its hull of competing phases."]}}